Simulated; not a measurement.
{"formula": "Mg2C3", "space_group": "Pnnm", "property": "effective masses", "method": {"name": "r²SCAN without spin–orbit coupling or phonons, as the bare bands' conductivity masses, averaged over each edge's carriers at 300 K", "program": "The DFT code and BoltzTraP2 26.3.1", "known_error": "In our tests against HSE06 with spin–orbit coupling, r²SCAN's mean masses were 8% off for the electrons of 12 semiconductors and 13% off for the holes of nine, which were mostly too light."}, "notes": ["A carrier's mass is the harmonic mean over directions.", "The distance to the next band is the least at one k-point, among the states within 0.1 eV of the edge.", "Coordinates of k are in the reciprocal axes of the conventional cell.", "The remaining notes are on the crystal's structure and ground state.", "The gap in r²SCAN is typically 20 to 30% too narrow, by our tests."], "structure": {"cell": {"a": 5.263, "b": 6.401, "c": 3.718}, "sites": [["Mg", "4g", 0.3917, 0.209, 0], ["C", "2a", 0, 0, 0], ["C", "4g", 0.207, 0.8827, 0]], "relaxed_in": "r²SCAN", "starting_structure": "a calculated one from the Materials Project"}, "values": {"electron_mass_mₑ": 0.56, "electron_masses_by_direction_mₑ": {"along a": 0.39, "along b": 0.71, "along c": 0.72}, "electron_density_of_states_mass_mₑ": 0.92, "effective_density_of_conduction_states_at_300_K_per_cm3": 2.2e+19, "conduction_bottom_at": "near k = (0, 0, 0.48)", "distance_to_the_next_conduction_band_eV": 0.0, "hole_mass_mₑ": 1.2, "hole_masses_by_direction_mₑ": {"along c": 0.55, "along a": 1.8, "along b": 15}, "hole_density_of_states_mass_mₑ": 2.9, "effective_density_of_valence_states_at_300_K_per_cm3": 1.2e+20, "valence_top_at": "Γ", "distance_to_the_next_valence_band_eV": 0.0}, "ground_state": {"method": "r²SCAN", "program": "dft", "energy_above_hull_meV_per_atom": 59, "magnetic_order": "none"}, "run_times": {"this_property": ["r²SCAN single point with band energies, 3 runs (10 atoms, 72 k-points): from 3 s (bands at 1 k-point) to 10 s (bands at 84 k-points) on 4 vCPUs, summing to 21 s.", "r²SCAN single point with band energies, 4 runs (10 atoms, 72 k-points): from 3 s (bands at 250 k-points) to 7 s (bands at 320 k-points) on 16 vCPUs, summing to 21 s.", "BoltzTraP2, band interpolation and Boltzmann transport (10 atoms, 4 bands, 718 irreducible k-points): 32 s on 4 vCPUs (Intel Xeon).", "Together these used 9.1 vCPU-minutes."]}}